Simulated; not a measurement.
{"formula": "K2NpI2Cl4", "space_group": "I4/mmm", "property": "magnetic ground state among collinear orders", "method": {"name": "r²SCAN+U (U = 1 eV on Np)", "program": "dft", "known_error": "Our tests don't give its error for the magnetic order of a compound of Np or Pu, and it can choose the wrong order, or give one to a crystal that really has none."}, "notes": ["The moments are spins alone, and a site's is that within a sphere whose radius is about 0.4 of its atom's shortest bond.", "The values with spin–orbit coupling rest on a further run, with no atom moved and the spins started along c. All the others leave it out. A small change in an actinide's spin doesn't show that the coupling matters little.", "The moments on neptunium are the spins alone, without the orbital moment, which opposes the spin and is usually as large or larger. The real moments on neptunium, and their order, may be quite different, or they may vanish.", "With spin–orbit coupling a gap in r²SCAN+U is usually too narrow, so it needn't be nearer the real one than the gap without."], "caution": "Some of these results are doubtful; see the notes after them.", "structure": {"cell": {"a": 7.469, "c": 11.658}, "sites": [["K", "4d", 0, 0.5, 0.25], ["Np", "2a", 0, 0, 0], ["I", "4e", 0, 0, 0.2605], ["Cl", "8h", 0.2446, 0.2446, 0]], "relaxed_in": "r²SCAN+U (U = 1 eV on Np)", "starting_structure": "a calculated one from the Alexandria database"}, "values": {"magnetic_order": "antiferromagnetic", "kind_of_order_is_decided_in_this_method": true, "net_moment_μB_per_formula_unit": 0.0, "site_moments_μB": {"Np": [2.89, -2.89]}, "with_spin_orbit": {"sizes_of_spin_moments_μB": {"Np": 2.74}}, "without_it_on_the_same_k_points": {"sizes_of_spin_moments_μB": {"Np": 2.89}}, "list_of_orders": [{"order": "the ground state's order (spins opposed in none of the Np–Np pairs at 7.47 Å and all at 7.87 Å)", "energy_meV_per_magnetic_atom": -0.6}, {"order": "spins opposed in half of the Np–Np pairs at 7.47 Å and half at 7.87 Å", "energy_meV_per_magnetic_atom": -0.3}, {"order": "spins opposed in all of the Np–Np pairs at 7.47 Å and half at 7.87 Å", "energy_meV_per_magnetic_atom": -0.3}, {"order": "parallel spins", "energy_meV_per_magnetic_atom": 0}]}, "ground_state": {"method": "r²SCAN+U", "program": "dft", "energy_above_hull_meV_per_atom": 83}, "notes_on_the_results": {"notes": ["By their coarse meshes of k-points, the list's energies can be several meV off.", "Spins are parallel out to 7.47 Å, and opposed in all of the Np–Np pairs at 7.87 Å and in none at 10.56 Å. The spins form alternating (001) layers, 5.8 Å apart. With its spins parallel, the net moment is 3.00 μB per formula unit, which counts the spin outside the spheres too. The spins lie 7.5 Å or more apart and hardly couple, so they would be paramagnetic at all but the lowest temperatures.", "This is the lowest state found from five collinear starts. The list's distances and energies, per Np, are from rougher runs with fewer k-points, on the structure relaxed from parallel spins. With the full k-points, and relaxed only where that promised a gain, this state lies 0.6 meV per Np below parallel spins. Relaxing this order promised next to no gain, so its structure is the one to which the parallel start relaxed. The list leaves out the state without moments, which lies at +2908.", "The electrons with a U may settle in several states, and this is the lowest that a search found in this cell. A run that starts from free atoms' orbitals, with high parallel spins, ends instead in another insulating state. That lies 71 meV per atom above the lowest state that a search of the orbitals finds, with both on a starting guess that a learned potential had relaxed and DFT hadn't."]}}